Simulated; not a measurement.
{"formula": "KAg2PS4", "space_group": "I-42m", "property": "relaxed structure and ground state", "method": {"name": "LDA", "program": "dft", "in_general": "The crystal is relaxed with density functional theory in a plane-wave PAW code, using LDA, the local density approximation, with spin. DFT starts from a learned potential's guess (PET-MAD or PET-OMat) where that lies near the starting structure, and from the starting structure too where the guess goes far. A few collinear magnetic orders are tried wherever a moment survives, and the relaxation keeps the starting symmetry unless such an order lowers it. All this is at 0 K, for perfectly ordered crystals, without zero-point energy, spin–orbit coupling, a Hubbard U or long-range dispersion forces.", "caveats": ["Its PAW files were made for PBE, and in tests two programs' LDA formation energies typically differed by 0.01 eV per atom, and by 0.02 in oxides."]}, "values": {"volume_Å3_per_atom": 20.95, "density_g_per_cm3": 4.1, "formation_energy_eV_per_atom": -0.509, "band_gap_eV": 1.15, "least_direct_gap_eV": 1.52, "magnetic_order": "none"}, "structure": {"cell": {"a": 6.423, "c": 8.125}, "sites": [["K", "2a", 0, 0, 0], ["Ag", "4d", 0, 0.5, 0.25], ["P", "2b", 0, 0, 0.5], ["S", "8i", 0.1866, 0.1866, 0.3583]], "relaxed_in": "LDA", "starting_structure": "a measured one from the Crystallography Open Database", "before_relaxation": {"space_group": "I-42m", "cell": {"a": 6.647, "c": 8.169}, "sites": [["K", "2a", 0, 0, 0], ["Ag", "4d", 0, 0.5, 0.25], ["P", "2b", 0, 0, 0.5], ["S", "8i", 0.1813, 0.1813, 0.3602]]}}, "measured": ["Measured at an unlisted temperature: a = 6.647 Å and c = 8.169 Å (Wu and Bensch, Journal of Solid State Chemistry, 2008; COD 1509658). The relaxed volume is 7.1% smaller. In the measured cell, the relaxed fractional coordinates put every atom within 0.06 Å of its measured place."], "notes_on_the_results": {"notes": ["Relaxed KAg₂PS₄: space group I-42m, 8 atoms in the primitive cell, 20.95 Å³ per atom, 4.10 g/cm³", "Neighbours: K has 8 S (4 at 3.07 and 4 at 3.37 Å) [KS₈ triangular dodecahedron]. Ag has 4 S at 2.50 Å [AgS₄, with angles of 97 and 139°]. P has 4 S at 2.05 Å. S has 1 P at 2.05 Å, 2 Ag at 2.50 Å and 2 K at 3.07 and 3.37 Å. The shortest K–Ag distance is 3.80 Å.", "Formation energy: −0.509 eV per atom, from bcc K (space group Im-3m), fcc Ag (space group Fm-3m), black P (space group Cmce; measured enthalpies start from red P or else from white P, which lies higher) and orthorhombic S₈ (space group Fddd).", "Magnetism: no moments survive from a start with parallel spins.", "Band gap (LDA): 1.15 eV, indirect, from the zone-boundary point k = (0, 0, 1) to Γ. The least direct gap is 1.52 eV, at the zone-boundary point k = (0, 0, 1). Here k is in the reciprocal axes of the conventional cell."]}, "run_times": {"this_calculation": ["LDA single point, 2 runs (8 atoms): 6 s (75 k-points, spin-polarised) and 7 s (6×6×6 k-mesh) on 4 vCPUs (Intel Xeon).", "LDA relaxation (8 atoms, 75 k-points, 7 steps): 26 s on 4 vCPUs (Intel Xeon).", "LDA single point with band energies, 2 runs (8 atoms, 75 k-points): 6 s (bands at 13 k-points) and 9 s (bands at 59 k-points) on 4 vCPUs.", "Together these used 3.6 vCPU-minutes."]}}